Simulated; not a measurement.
{"formula": "Ti7Rh4Ir2B8", "space_group": "Pm", "property": "relaxed structure and formation energy", "method": {"name": "r²SCAN", "program": "dft", "known_error": "On alloys and other crystals with few anions or none in our tests, it missed measured formation enthalpies by 0.05 eV per atom and volumes by 1.5% on average. Its competing phases and elements may have used any of our builds. Put on one zero, their energies agreed within 0.13 meV per atom in nine of ten, but about one magnetic run in fifty ended in another state."}, "notes": ["A learned potential took the relaxation's first steps, and DFT finished it. No distortion of lower symmetry was looked for, except any that an order of spins or orbitals brings, so the crystal may be unstable against one.", "The values with spin–orbit coupling rest on a further run, with no atom moved. All the others leave it out.", "The hull is built from a list of measured and predicted phases of these elements, in the same method. Most of those were relaxed by a learned potential and then loosely by DFT, which in a few left the potential's cell as it was.", "In our tests the cohesive energies of 22 transition metals missed by 0.4 eV per atom on average, and a compound carries its elements' errors in proportion.", "The states at the Fermi level are averaged over about 0.1 eV.", "A label such as Ti1 counts that element's sites, in the structure's order.", "Our list of phases has no other structure of this formula, so none was compared.", "The relaxed crystal is itself among the listed phases, one from the Materials Project."], "structure": {"cell": {"a": 9.198, "b": 3.189, "c": 9.202, "beta": 119.96}, "sites": [["Ti", "1a", 0, 0, 0], ["Ti", "1a", 0.0854, 0, 0.3633], ["Ti", "1a", 0.275, 0, 0.9143], ["Ti", "1a", 0.3611, 0, 0.2765], ["Ti", "1a", 0.4468, 0, 0.6392], ["Ti", "1a", 0.6388, 0, 0.1929], ["Ti", "1a", 0.7238, 0, 0.5538], ["Rh", "1b", 0.0081, 0.5, 0.7673], ["Rh", "1b", 0.2053, 0.5, 0.6301], ["Rh", "1b", 0.714, 0.5, 0.7845], ["Rh", "1b", 0.8711, 0.5, 0.4339], ["Ir", "1b", 0.5167, 0.5, 0.9242], ["Ir", "1b", 0.8545, 0.5, 0.1216], ["B", "1a", 0.0282, 0, 0.6105], ["B", "1a", 0.6947, 0, 0.9442], ["B", "1b", 0.1429, 0.5, 0.2122], ["B", "1b", 0.2081, 0.5, 0.0589], ["B", "1b", 0.2969, 0.5, 0.4303], ["B", "1b", 0.4262, 0.5, 0.1231], ["B", "1b", 0.5143, 0.5, 0.4942], ["B", "1b", 0.5793, 0.5, 0.3418]], "relaxed_in": "r²SCAN", "before_relaxation": {"source": "a calculated one from the Materials Project", "space_group": "Pm", "cell": {"a": 9.265, "b": 3.199, "c": 9.269, "beta": 119.93}, "sites": [["Ti", "1a", 0, 0, 0], ["Ti", "1a", 0.0855, 0, 0.3615], ["Ti", "1a", 0.2738, 0, 0.9137], ["Ti", "1a", 0.3601, 0, 0.275], ["Ti", "1a", 0.4457, 0, 0.6363], ["Ti", "1a", 0.6358, 0, 0.1904], ["Ti", "1a", 0.7215, 0, 0.5505], ["Rh", "1b", 0.0064, 0.5, 0.766], ["Rh", "1b", 0.2049, 0.5, 0.6289], ["Rh", "1b", 0.7135, 0.5, 0.7828], ["Rh", "1b", 0.8697, 0.5, 0.4312], ["Ir", "1b", 0.515, 0.5, 0.9218], ["Ir", "1b", 0.853, 0.5, 0.1203], ["B", "1a", 0.0271, 0, 0.6085], ["B", "1a", 0.6935, 0, 0.942], ["B", "1b", 0.1428, 0.5, 0.2114], ["B", "1b", 0.207, 0.5, 0.0581], ["B", "1b", 0.2966, 0.5, 0.4284], ["B", "1b", 0.4242, 0.5, 0.1217], ["B", "1b", 0.5133, 0.5, 0.4918], ["B", "1b", 0.5773, 0.5, 0.3391]]}}, "values": {"formation_energy_eV_per_atom": -0.932, "energy_above_hull_meV_per_atom": 55, "cohesive_energy_eV_per_atom": 6.57, "band_gap_eV": 0.0, "states_at_fermi_level_per_eV_per_atom": 0.38, "unenhanced_sommerfeld_coefficient_mJ_per_K2_per_mol_of_atoms": 0.89, "density_g_per_cm3": 8.65, "volume_Å3_per_atom": 11.13, "magnetic_order": "none", "formation_energy_with_spin_orbit_eV_per_atom": -0.93, "band_gap_with_spin_orbit_eV": 0.0, "states_at_fermi_level_with_spin_orbit_per_eV_per_atom": 0.38, "dimensions_of_bonding": 3, "is_polar": true, "nearest_neighbours_Å": {"B–B": 1.78, "Rh–B": 2.22, "Ir–B": 2.23, "Ti–B": 2.34}, "neighbours": {"Ti1, Ti2, Ti3 and Ti5": "5 B at 2.34 to 2.59 Å, 2 Ir at 2.66 to 2.85 Å, 4 Rh at 2.66 to 2.86 Å and 5 Ti at 3.00 to 3.19 Å", "Ti4": "12 B (10 at 2.39 and 2 at 2.40 Å) and 8 Ti (2 at 3.01, 4 at 3.02 and 2 at 3.19 Å)", "Ti6": "5 B (2 at 2.34, 2 at 2.35 and 1 at 2.58 Å), 4 Ir (2 at 2.67 and 2 at 2.86 Å), 2 Rh at 2.70 Å and 5 Ti (2 at 3.01, 1 at 3.03 and 2 at 3.19 Å)", "Ti7": "5 B (4 at 2.35 and 1 at 2.58 Å), 6 Rh (2 at 2.66, 2 at 2.69 and 2 at 2.85 Å) and 5 Ti (1 at 3.01, 2 at 3.02 and 2 at 3.19 Å)", "Rh1": "3 B (2 at 2.22 and 1 at 2.38 Å), 6 Ti (2 at 2.66, 2 at 2.70 and 2 at 2.85 Å) and 3 Rh (1 at 2.67, 1 at 2.68 and 1 at 2.79 Å)", "Rh2 and Rh4": "3 B at 2.22 to 2.38 Å, 6 Ti at 2.66 to 2.85 Å, 2 Rh at 2.67 to 2.68 Å and 1 Ir at 2.79 to 2.80 Å", "Rh3": "3 B (2 at 2.23 and 1 at 2.37 Å), 6 Ti (2 at 2.66, 2 at 2.69 and 2 at 2.86 Å), 2 Ir at 2.70 Å and 1 Rh at 2.79 Å", "Ir1 and Ir2": "3 B at 2.23 to 2.36 Å, 6 Ti at 2.66 to 2.86 Å, 2 Rh at 2.70 to 2.80 Å and 1 Ir at 2.70 Å", "B1": "6 Rh at 2.22 Å and 3 Ti (1 at 2.57 and 2 at 2.58 Å)", "B2": "4 Ir at 2.23 Å, 2 Rh at 2.23 Å and 3 Ti (1 at 2.58 and 2 at 2.59 Å)", "B3 and B6": "2 B at 1.79 Å (120° apart), 6 Ti at 2.34 to 2.40 Å and 1 Ir at 2.35 to 2.36 Å", "B4, B5, B7 and B8": "2 B at 1.78 to 1.79 Å (120° apart), 6 Ti at 2.34 to 2.39 Å and 1 Rh at 2.37 to 2.38 Å"}, "lowest_mixture_of_other_formulas": [{"formula": "TiB2", "space_group": "P6/mmm", "share_of_atoms": 0.562, "formation_energy_eV_per_atom": -1.115, "structure_is_from": "the Materials Project"}, {"formula": "Ti3Rh5", "space_group": "Pbam", "share_of_atoms": 0.305, "formation_energy_eV_per_atom": -0.838, "structure_is_from": "the Materials Project"}, {"formula": "Ti4Ir12B", "space_group": "P4/mmm", "share_of_atoms": 0.108, "formation_energy_eV_per_atom": -0.791, "structure_is_from": "our own calculations"}, {"formula": "TiIr3", "space_group": "Pm-3m", "share_of_atoms": 0.025, "formation_energy_eV_per_atom": -0.782, "structure_is_from": "the Materials Project"}], "energy_above_that_mixture_meV_per_atom": 55}, "notes_on_the_results": {"notes": ["The formation energy is relative to ω-Ti (lower in r²SCAN than its usual form), fcc Rh, fcc Ir and α-rhombohedral B.", "No lower state came from starting with parallel or opposed spins."]}, "run_times": {"relaxation_and_ground_state": ["The learned potential PET-MAD, first guess at the structure, which DFT may not use (21 atoms): 14 s on 4 vCPUs (AMD EPYC).", "r²SCAN single point (21 atoms, 40 k-points, spin-polarised): 51 s on 4 vCPUs (Intel Xeon).", "r²SCAN single point, 14 runs: from 14 s (21 atoms, 144 k-points, spin-polarised, light settings) to 70 s (42 atoms, 80 k-points, spin-polarised, light settings) on 16 vCPUs, summing to 7.0 min.", "r²SCAN relaxation (21 atoms, 160 k-points, 6 steps): 18 s on 16 vCPUs (AMD EPYC).", "r²SCAN single point with band energies (21 atoms, 180 k-points, bands at 264 k-points): 76 s on 16 vCPUs (Intel Xeon).", "r²SCAN single point with density of states (21 atoms, 120 k-points, 960-point k-mesh for the density of states): 47 s on 16 vCPUs (Intel Xeon).", "r²SCAN+SOC single point with density of states (21 atoms, 120 k-points, 960-point k-mesh for the density of states): 3.0 min on 16 vCPUs (Intel Xeon).", "Together these used 3.4 vCPU-hours."]}}